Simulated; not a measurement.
{"formula": "TaFe2B2", "space_group": "P2_1/m", "property": "relaxed structure and formation energy", "method": {"name": "r²SCAN", "program": "dft", "known_error": "On magnetic metals in our tests, it missed measured formation enthalpies by 0.08 eV per atom and volumes by 2% on average. Its competing phases and elements may have used any of our builds. Put on one zero, their energies agreed within 0.13 meV per atom in nine of ten, but about one magnetic run in fifty ended in another state."}, "notes": ["A learned potential took the relaxation's first steps, and DFT finished it. No distortion of lower symmetry was looked for, except any that an order of spins or orbitals brings, so the crystal may be unstable against one.", "The values with spin–orbit coupling rest on a further run, with no atom moved and the spins started along c. All the others leave it out.", "The hull is built from a list of measured and predicted phases of these elements, in the same method. Most of those were relaxed by a learned potential and then loosely by DFT, which in a few left the potential's cell as it was.", "In our tests the cohesive energies of 22 transition metals missed by 0.4 eV per atom on average, and a compound carries its elements' errors in proportion.", "The states at the Fermi level are averaged over about 0.1 eV.", "A label such as Fe1 counts that element's sites, in the structure's order.", "The formation energy is relative to bcc Ta, ferromagnetic bcc Fe and α-rhombohedral B.", "r²SCAN puts the magnetic metals Cr, Fe and Co too low in energy beside many of their compounds, so one that has been made can seem unstable, most of all where that element is among its competing phases. In our tests, the formation energies of CoSb, Co₂P, Zr₂Co, HfCo₂, FeGe, FeSi and Cr₃Si lay about 0.1 to 0.2 eV per atom above measured ones, but those of Pt's alloys with Cr or Fe (CrPt₃, FePt, FePt₃ and Fe₃Pt) lay about as far below.", "r²SCAN can give a metal moments that are too large, or that the real one lacks, and can choose the wrong order."], "caution": "Some of these results are doubtful; see the notes after them.", "structure": {"cell": {"a": 3.752, "b": 3.014, "c": 8.82, "beta": 95.99}, "sites": [["Ta", "2e", 0.1863, 0.25, 0.2442], ["Fe", "2e", 0.3505, 0.25, 0.9009], ["Fe", "2e", 0.7505, 0.25, 0.5025], ["B", "2e", 0.29, 0.25, 0.6646], ["B", "2e", 0.8689, 0.25, 0.9793]], "relaxed_in": "r²SCAN", "before_relaxation": {"source": "a calculated one from the Alexandria database", "space_group": "P2_1/m", "cell": {"a": 3.771, "b": 3.028, "c": 8.776, "beta": 95.73}, "sites": [["Ta", "2e", 0.1905, 0.25, 0.2454], ["Fe", "2e", 0.3464, 0.25, 0.9003], ["Fe", "2e", 0.7499, 0.25, 0.5016], ["B", "2e", 0.2871, 0.25, 0.6636], ["B", "2e", 0.8675, 0.25, 0.98]]}}, "values": {"formation_energy_eV_per_atom": -0.354, "energy_above_hull_meV_per_atom": 145, "cohesive_energy_eV_per_atom": 6.29, "band_gap_eV": 0.0, "states_at_fermi_level_per_eV_per_atom": 0.47, "unenhanced_sommerfeld_coefficient_mJ_per_K2_per_mol_of_atoms": 1.1, "density_g_per_cm3": 10.52, "volume_Å3_per_atom": 9.92, "magnetic_order": "ferrimagnetic", "kind_of_order_is_decided_in_this_method": false, "net_moment_μB_per_formula_unit": 0.73, "formation_energy_with_spin_orbit_eV_per_atom": -0.354, "band_gap_with_spin_orbit_eV": 0.0, "states_at_fermi_level_with_spin_orbit_per_eV_per_atom": 0.45, "dimensions_of_bonding": 3, "is_polar": false, "nearest_neighbours_Å": {"B–B": 1.82, "Fe–B": 2.0, "Ta–B": 2.47}, "neighbours": {"Ta": "7 B at 2.47 to 2.54 Å, 9 Fe at 2.68 to 3.15 Å and 2 Ta at 3.01 Å", "Fe1": "5 B (2 at 2.00, 2 at 2.06 and 1 at 2.07 Å), 2 Fe at 2.49 Å and 5 Ta (4 at 2.72 and 1 at 3.15 Å) [2 more Fe at 3.01 Å]", "Fe2": "4 B (2 at 2.10 and 2 at 2.35 Å), 4 Fe at 2.41 Å and 4 Ta (2 at 2.68 and 2 at 2.94 Å) [FeB₄ tetrahedron, uneven bonds, angles 92 to 115°]", "B1": "5 Fe (1 at 2.07, 2 at 2.10 and 2 at 2.35 Å) and 4 Ta (2 at 2.53 and 2 at 2.54 Å)", "B2": "2 B at 1.82 Å, 4 Fe (2 at 2.00 and 2 at 2.06 Å) and 3 Ta (2 at 2.47 and 1 at 2.51 Å)"}, "lowest_mixture_of_other_formulas": [{"formula": "Fe2B", "space_group": "I4/mcm", "share_of_atoms": 0.6, "formation_energy_eV_per_atom": -0.243, "structure_is_from": "the Materials Project"}, {"formula": "TaB", "space_group": "Cmcm", "share_of_atoms": 0.4, "formation_energy_eV_per_atom": -0.884, "structure_is_from": "the Materials Project"}], "energy_above_that_mixture_meV_per_atom": 145}, "notes_on_the_results": {"notes": ["Another structure of this formula, one from Alexandria in space group I4/mmm, lies 90 meV per atom below the crystal. That structure has a formation energy of −0.445 eV per atom and 10.0 Å³ per atom, and is listed with 5 atoms in its primitive cell. On its own mesh of k-points, that structure's gap is zero in r²SCAN.", "The magnetic order is undecided, since the lowest states are too close to rank with confidence."]}, "run_times": {"relaxation_and_ground_state": ["The learned potential PET-OMat, first guess at the structure, which DFT may not use (10 atoms): 16 s on 4 vCPUs (Intel Xeon).", "r²SCAN single point, 2 runs (10 atoms): 18 s (100 k-points, spin-polarised) and 19 s (320 k-points, light settings) on 4 vCPUs (Intel Xeon).", "r²SCAN single point, 42 runs (spin-polarised): from 6 s (10 atoms, 288 k-points, light settings) to 72 s (10 atoms, 880 k-points) on 16 vCPUs, summing to 16 min.", "r²SCAN relaxation, 11 runs (spin-polarised): from 17 s (10 atoms, 384 k-points, 7 steps) to 72 s (10 atoms, 336 k-points, 11 steps) on 16 vCPUs (Intel Xeon), summing to 8.1 min.", "r²SCAN single point with band energies (10 atoms, 880 k-points, bands at 582 k-points, spin-polarised): 48 s on 16 vCPUs (Intel Xeon).", "r²SCAN single point with density of states (10 atoms, 192 k-points, 1,536-point k-mesh for the density of states, spin-polarised): 32 s on 16 vCPUs (Intel Xeon).", "r²SCAN+SOC single point with density of states (10 atoms, 192 k-points, 1,536-point k-mesh for the density of states): 80 s on 16 vCPUs (Intel Xeon).", "Together these used 7.1 vCPU-hours."]}}